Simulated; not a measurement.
{"material": "Al0.83Sc0.17N with In on 8.33% of the cation sites, stress-free", "series": ["Wurtzites with 4 In on cation sites, in a cell of 48 formula units, stress-free: the host changes", "Al0.83Sc0.17N with 4 X on cation sites, in a cell of 48 formula units, stress-free: the element X changes", "Al0.83Sc0.17N with n In on cation sites, in a cell of 48 formula units, stress-free: the number n changes"], "method": "Plane-wave PAW DFT in our DFT code, with static nuclei, in a neutral periodic cell of 48 formula units, Al36Sc8In4N48. Structures were searched with the learned potential PET-MAD, which also proposed the steps, and relaxed on r²SCAN+rVV10's forces at the k-point (¼, ¼, ¼). Values in r²SCAN, PBEsol and LDA are each relaxed again in that functional, on its own lattice, and HSE06's are single points on the r²SCAN+rVV10 structures. Energies, gaps and charges are taken on four k-points that include Γ, after a search for lower electronic states, which also tries spin in the main method, and in the others if the gap is narrow. A gap is between the last filled and the first empty level there, a defect's included. The smooth cutoff is centred at 570 eV, or 510 eV in HSE06. The cell's size and c/a are free, and it keeps its hexagonal shape. The cations are in one fixed quasi-random arrangement. Coordinations are Hoppe's effective ones, with their weighted bond lengths. The dopants' and vacancies' sites aren't searched again in the reversed state, so it can differ in energy. Uniform reversal is a climbing elastic band on which the columns of atoms along c are held in step. The atoms are otherwise free. A barrier is its top over the starting state. That top wasn't tested for a second unstable direction, so a lower way may lie beside it. The polarisation is half the charge that a reversal moves along c, by Berry phases. Those phases, and the images' and the reversed state's energies, are at (¼, ¼, ¼). The steepest slope is the field along c at which the band's own path would run downhill throughout. Nothing is relaxed in a field, so it only estimates the intrinsic coercive field. Real films switch by nuclei and moving walls, at lower fields. The free path holds no atoms, and its barrier depends on the cell's size. It was searched with PET-MAD, on which its way between the saddles rests. The other methods have only the saddle that is highest in the main one.", "known_errors": ["The checks against measurements give mean differences, for r²SCAN+rVV10 unless another method is named. Our marks were set beforehand. A value's is in brackets, and changes between compositions or stresses have to be within 50% of their size, with 80% going the right way.", "The polarisation, against the remanent one of AlScN, AlBN, AlYN, AlGdN, GaScN and ZnMgO films: 7% off on 15 values (mark 10%); the changes are 37% off; 6 of 6 go the right way. This met our marks.", "The steepest slope of a uniform reversal's energy against its polarisation, in stress-free cells, against alloy films' coercive fields: 4.0 times as large on 9 values (mark 50%). This missed our marks. In clamped AlScN it's 6 times. Films switch by nuclei and moving walls.", "That slope's relative changes, against those of coercive fields: the changes are 39% off; 12 of 14 go the right way. This met our marks.", "Barriers have no measured values. Other dopants weren't checked, nor the effects of vacancies.", "VASP's r²SCAN+rVV10 differs by 1% on 6 barriers (of 228 meV per formula unit on average).", "In undoped crystals, on 24 barriers (of 409 meV per formula unit on average), the differences from the RPA are 3% for r²SCAN+rVV10, 4% for r²SCAN, 8% for PBEsol, 4% for LDA and 2% for HSE06.", "The free path is searched twice, the second time harder, and the lower sound one is kept. ", "Our DFT code warns that the Berry phases' mesh is coarse, but 2×2×4 k-points changed 7 polarisations by 0.2% at most.", "Another quasi-random arrangement of the dopants changed 12 uniform barriers by 4% on average, and 19 meV per formula unit at most."], "starting_state": {"r²SCAN+rVV10": {"a_A": 3.212, "c_A": 5.069, "c_over_a": 1.578, "mean_u": 0.3859, "least_and_most_buckling_of_a_column_A": [0.38, 0.68], "volume_per_cation_site_A3": 22.65, "by_element": {"Al": {"coordination": 4.0, "bond_A": 1.903, "bader_charge_e": 2.49}, "In": {"coordination": 4.0, "bond_A": 2.115, "bader_charge_e": 1.53}, "Sc": {"coordination": 4.0, "bond_A": 2.069, "bader_charge_e": 1.89}, "N": {"coordination": 3.8, "bond_A": 1.932, "bader_charge_e": -2.31}}}, "gap_eV": {"r²SCAN+rVV10": 3.74, "HSE06": 4.5}}, "uniform_reversal": {"by the layered hexagonal structure": {"motion": "Each buckled layer flattens, and buckles the other way.", "barrier_meV_per_formula_unit": {"r²SCAN+rVV10": 183.8, "r²SCAN": 194.1, "PBEsol": 149.7, "LDA": 146.4, "HSE06": 183.6}, "polarisation_uC_per_cm2": {"r²SCAN+rVV10": 122.2, "r²SCAN": 122.1, "PBEsol": 121.5, "LDA": 123.2}, "steepest_slope_as_a_field_there_and_back_MV_per_cm": {"r²SCAN+rVV10": [23.8, 24.0], "r²SCAN": [25.0, 24.4], "PBEsol": [20.0, 19.5], "LDA": [20.1, 19.8]}, "reversed_state's_energy_meV_per_formula_unit": {"r²SCAN+rVV10": 2.8, "r²SCAN": 2.8, "PBEsol": 2.2, "LDA": 2.3}, "r²SCAN+rVV10": {"anions'_mean_travel_against_the_cations_A": 1.157, "effective_charge_of_an_anion_over_that_travel_e": -2.99, "images": {"charge_switched_uC_per_cm2": [0.0, 6.5, 14.8, 25.8, 39.7, 56.5, 76.2, 102.1, 123.9, 142.1, 168.5, 188.0, 204.8, 218.6, 229.3, 237.9, 244.4], "energy_meV_per_formula_unit": [0.0, 9.0, 34.2, 71.2, 112.8, 150.3, 174.8, 183.4, 182.9, 183.7, 175.2, 150.6, 113.6, 72.5, 36.2, 11.6, 2.8], "largest_force_left_eV_per_A": 0.07}}, "top": {"r²SCAN+rVV10": {"a_A": 3.385, "c_A": 4.33, "c_over_a": 1.279, "mean_u": 0.517, "least_and_most_buckling_of_a_column_A": [-0.08, -0.05], "volume_per_cation_site_A3": 21.49, "by_element": {"Al": {"coordination": 4.4, "bond_A": 1.957, "bader_charge_e": 2.51}, "In": {"coordination": 4.8, "bond_A": 2.151, "bader_charge_e": 1.62}, "Sc": {"coordination": 4.8, "bond_A": 2.102, "bader_charge_e": 1.89}, "N": {"coordination": 4.3, "bond_A": 1.988, "bader_charge_e": -2.33}}}, "gap_eV": {"r²SCAN+rVV10": 2.67, "HSE06": 3.54}}}}, "lowest_free_path_found": {"search": "PET-MAD relaxed 10 paths, towards 1 reversed state. The one that was kept, by its r²SCAN+rVV10 top, began as the route by the layered hexagonal structure, taken by single columns. It has 20 high summits in PET-MAD, of which r²SCAN+rVV10 refined 2.", "barrier_meV_per_formula_unit": {"r²SCAN+rVV10": 80.3, "r²SCAN": 77.7, "PBEsol": 77.2, "LDA": 80.2, "HSE06": 77.6}, "r²SCAN+rVV10": {"barrier_eV_per_cell": 3.85, "barrier_over_the_lowest_uniform_one": 0.44, "columns_at_the_top": {"under a fifth of the way": 14, "on their way": 1, "over four fifths of the way": 9}}, "top": {"r²SCAN+rVV10": {"a_A": 3.232, "c_A": 5.072, "c_over_a": 1.569, "mean_u": 0.4798, "least_and_most_buckling_of_a_column_A": [-0.66, 0.66], "volume_per_cation_site_A3": 22.94, "by_element": {"Al": {"coordination": 3.9, "bond_A": 1.897, "bader_charge_e": 2.5}, "In": {"coordination": 3.9, "bond_A": 2.117, "bader_charge_e": 1.55}, "Sc": {"coordination": 4.0, "bond_A": 2.072, "bader_charge_e": 1.89}, "N": {"coordination": 3.7, "bond_A": 1.926, "bader_charge_e": -2.32}}}, "gap_eV": {"r²SCAN+rVV10": 3.26, "HSE06": 3.98}}}, "changes": {"from": "AlN with Sc on 16.7% of the cation sites, stress-free", "the barrier to uniform reversal by the layered hexagonal structure, in meV per formula unit": {"r²SCAN+rVV10": 34.4, "r²SCAN": 35.4, "PBEsol": 33.7, "LDA": 34.7, "HSE06": 36.7, "methods_agree_on_the_sign": "yes"}, "the barrier on the lowest free path found, in meV per formula unit": {"r²SCAN+rVV10": 3.5, "r²SCAN": 3.7, "PBEsol": 3.4, "LDA": 3.8, "HSE06": 3.9, "methods_agree_on_the_sign": "yes"}, "the polarisation that reverses by the layered hexagonal structure, in μC/cm²": {"r²SCAN+rVV10": -1.2, "r²SCAN": -1.4, "PBEsol": -0.8, "LDA": -0.6, "methods_agree_on_the_sign": "yes"}}, "r²SCAN+rVV10_structure_at_the_top_by_the_layered_hexagonal_structure": {"cell_A": [[10.155, 0.0, 0.0], [0.0, 11.727, 0.0], [0.0, 0.0, 8.66]], "fractional_positions": {"Al": "0.0022 0.0000 0.9666; 0.1649 0.2419 0.9758; 0.9996 0.1609 0.2171; 0.1673 0.4078 0.2140; 0.9979 0.0000 0.4672; 0.1624 0.2436 0.4583; 0.9999 0.1581 0.7167; 0.0062 0.5010 0.9690; 0.1643 0.7573 0.9624; 0.1653 0.9252 0.2132; 0.9994 0.5001 0.4636; 0.1634 0.7571 0.4708; 0.9990 0.6737 0.7151; 0.1615 0.9213 0.7204; 0.3300 0.0000 0.9652; 0.4988 0.2424 0.9706; 0.3333 0.1659 0.2130; 0.4952 0.4059 0.2176; 0.5010 0.2444 0.4650; 0.3332 0.1614 0.7221; 0.3305 0.4957 0.9698; 0.4996 0.7586 0.9630; 0.4982 0.9242 0.2177; 0.5028 0.7577 0.4706; 0.5031 0.9222 0.7160; 0.8364 0.2417 0.9676; 0.6661 0.1644 0.2227; 0.6703 0.9997 0.4649; 0.8344 0.2414 0.4662; 0.6665 0.1598 0.7118; 0.8380 0.7571 0.9580; 0.8372 0.9239 0.2210; 0.6644 0.5012 0.4647; 0.8344 0.7571 0.4756; 0.6700 0.6788 0.7112; 0.8359 0.9208 0.7129", "In": "0.1638 0.4051 0.7182; 0.0006 0.6721 0.2182; 0.8343 0.4131 0.7163; 0.6649 0.5046 0.9712", "Sc": "0.3311 0.0012 0.4705; 0.5048 0.4082 0.7216; 0.3338 0.6705 0.2163; 0.3312 0.4950 0.4657; 0.3338 0.6744 0.7196; 0.6689 0.0000 0.9708; 0.8333 0.4083 0.2191; 0.6661 0.6754 0.2223", "N": "0.0015 0.0011 0.2259; 0.1653 0.2423 0.2188; 0.0010 0.1629 0.4734; 0.1517 0.4049 0.4620; 0.9984 0.9994 0.7261; 0.1647 0.2273 0.7334; 0.9987 0.1622 0.9786; 0.1664 0.4111 0.9850; 0.0109 0.4938 0.2235; 0.1713 0.7690 0.2243; 0.0010 0.6675 0.4847; 0.1538 0.9163 0.4791; 0.0032 0.5150 0.7288; 0.1556 0.7614 0.7282; 0.9991 0.6697 0.9635; 0.1656 0.9214 0.9726; 0.3314 0.0035 0.2206; 0.4994 0.2422 0.2266; 0.3310 0.1779 0.4762; 0.5093 0.4060 0.4721; 0.3324 0.9978 0.7299; 0.5011 0.2303 0.7276; 0.3333 0.1640 0.9772; 0.4867 0.4044 0.9835; 0.3318 0.4872 0.2213; 0.4988 0.7671 0.2284; 0.3325 0.6785 0.4756; 0.5109 0.9182 0.4765; 0.3374 0.5001 0.7325; 0.5112 0.7626 0.7239; 0.3338 0.6683 0.9733; 0.4884 0.9176 0.9758; 0.6674 0.0010 0.2299; 0.8342 0.2328 0.2304; 0.6662 0.1640 0.4729; 0.8336 0.4138 0.4693; 0.6696 0.9989 0.7207; 0.8336 0.2304 0.7219; 0.6679 0.1761 0.9798; 0.8499 0.4058 0.9775; 0.6514 0.4952 0.2360; 0.8313 0.7682 0.2355; 0.6671 0.6711 0.4797; 0.8348 0.9224 0.4768; 0.6630 0.5182 0.7153; 0.8354 0.7577 0.7165; 0.6695 0.6883 0.9683; 0.8471 0.9149 0.9758"}}, "run_times": ["one route's r²SCAN+rVV10 relaxations and elastic bands in our DFT code, with starts and steps from PET-MAD (96 atoms): 2,909 s on 8 vCPUs (AMD EPYC).", "a search for paths with PET-MAD, and its r²SCAN+rVV10 saddles in our DFT code, 2 runs (96 atoms): 1,921 to 4,180 s each on 16 vCPUs (AMD EPYC).", "r²SCAN+rVV10 single points in our DFT code, with a search for lower electronic states and Bader charges (96 atoms): 356 s on 16 vCPUs (AMD EPYC).", "the phases, bands and saddle relaxed again in r²SCAN, in our DFT code, with steps from PET-MAD (96 atoms): 416 s on 8 vCPUs (AMD EPYC).", "r²SCAN single points in our DFT code, with a search for lower electronic states (96 atoms): 129 s on 16 vCPUs (AMD EPYC).", "the phases, bands and saddle relaxed again in PBEsol, in our DFT code, with steps from PET-MAD (96 atoms): 425 s on 8 vCPUs (AMD EPYC).", "PBEsol single points in our DFT code, with a search for lower electronic states (96 atoms): 48 s on 16 vCPUs (AMD EPYC).", "the phases, bands and saddle relaxed again in LDA, in our DFT code, with steps from PET-MAD (96 atoms): 408 s on 8 vCPUs (AMD EPYC).", "LDA single points in our DFT code, with a search for lower electronic states (96 atoms): 35 s on 16 vCPUs (AMD EPYC).", "HSE06 single points in our DFT code, with a search for lower electronic states (96 atoms): 32 s on one H200.", "r²SCAN+rVV10 single points in our DFT code, with a search for lower electronic states and Berry phases (96 atoms): 337 s on 16 vCPUs (AMD EPYC).", "r²SCAN single points in our DFT code, with a search for lower electronic states and Berry phases (96 atoms): 270 s on 16 vCPUs (AMD EPYC).", "PBEsol single points in our DFT code, with a search for lower electronic states and Berry phases (96 atoms): 54 s on 16 vCPUs (AMD EPYC).", "LDA single points in our DFT code, with a search for lower electronic states and Berry phases (96 atoms): 52 s on 16 vCPUs (AMD EPYC)."]}